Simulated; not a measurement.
{"formula": "ZrNbTe4", "space_group": "P2/m", "property": "a calculation that gave no result", "of": {"calculation": "magnetocrystalline anisotropy", "settings": {"functional": "r2SCAN", "self-consistent": false}}, "method": {"name": "magnetocrystalline anisotropy, for the crystal as relaxed in r²SCAN+rVV10", "program": "dft"}, "caution": "The crystal's structure or ground state is in some doubt; see the notes after the results.", "structure": {"cell": {"a": 6.639, "b": 3.825, "c": 6.776, "beta": 89.92}, "sites": [["Zr", "1a", 0, 0, 0], ["Nb", "1e", 0.5, 0.5, 0], ["Te", "2m", 0.3402, 0, 0.7367], ["Te", "2n", 0.1733, 0.5, 0.2682]], "relaxed_in": "r²SCAN+rVV10", "starting_structure": "a calculated one from the Alexandria database"}, "ground_state": {"method": "r²SCAN+rVV10", "program": "dft", "energy_above_hull_meV_per_atom": 45, "magnetic_order": "ferromagnetic", "kind_of_order_is_decided_in_this_method": false}, "notes_on_the_results": {"notes": ["The anisotropy is not settled, since the spins' response to spin–orbit coupling could not be solved.", "The remaining notes are on the crystal's structure and ground state.", "The magnetic order is undecided, since the lowest states are too close to rank with confidence. DFT often gives a metal weak moments that the real one lacks, so this one's may not be real."]}, "run_times": {"this_calculation": ["r²SCAN single point with force-theorem magnetic anisotropy, stopped by an error (6 atoms, 216 k-points, spin-polarised): 53 s on 16 vCPUs (Intel Xeon)."]}}